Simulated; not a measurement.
{"step": "SiI3* → SiI2* + I*", "face": "Mo(110)", "about": "Part of a network of reactions for the thermal atomic layer deposition of Mo on itself. The slab was cut from the crystal at rev-vdW-DF2's lattice (a = 3.149 Å), and is 6.7 Å thick, with its lowest 50% of atoms held. In rev-vdW-DF2's tests of this slab with Cl, CO and an adatom, a finer k-mesh than the energies' moved an energy of adsorption by up to 0.03 eV (1.5%), a wider cell (where the site was the same) by 0.02 eV (0.8%), and more held layers by 0.02 eV (0.9%), where the percentages are of those energies' mean size. ", "method": "Plane-wave PAW DFT in our DFT code. rev-vdW-DF2 made the structures and vibrations, from starts that learned potentials proposed, and r²SCAN+rVV10, optB88-vdW and RPBE are single points on those structures. optB88-vdW is close kin to rev-vdW-DF2, so their agreement shows little, and RPBE has no dispersion, so it binds large fragments too weakly. A star marks what is adsorbed. Each fragment is alone in its cell on a clean face, where a film that grows is crowded and rough. Energies are electronic, with no zero-point energy unless they say so. The slab is Mo64, with its lowest 32 atoms held, in a cell of 1.12 nm² by 25 Å, with a dipole correction. Its k-mesh is 2×2 shifted for structures and 3×3 for energies, which are extrapolated from a Gaussian smearing of 0.2 eV. Each energy had a search for lower electronic states. rev-vdW-DF2's also tested for a magnet, and the other methods have spin only where it found one. Wavenumbers are with the slab held still, so by the reduced mass the stretch of a bond to one of its atoms is too low, by up to about half where that atom is much the lighter. Reactants and products are each at their lowest found, and apart, from runs that aren't among those timed here. Atoms count as bonded within 1.22 times the sum of their covalent radii plus 0.1 Å, and hollows of different stacking aren't told apart.", "search": "The learned potential PET-MAD began 18 scans and 40 guesses with the bonds half made, and refined the lowest, which it also tried at 24 other places. Another learned potential climbed from 32 copies of the lowest tops. DFT tried 2 of the lowest paths, and a lower one may exist. Moves between sites and conformers are taken to be faster than the step. One calculator jumped between all these structures, which is the likely cause of any warning on its trajectory's energy.", "known_errors": ["Against 15 barriers of small molecules on Ru, Rh, Ir and NiAl, derived from measurements (three are those of functionals that match molecular beams, one of them RPBE), the mean absolute error was 0.41 eV (46% of the mean size) in rev-vdW-DF2, 0.50 (55%) in r²SCAN+rVV10, 0.35 (39%) in optB88-vdW and 0.16 (18%) in RPBE. On average rev-vdW-DF2 put the 7 from the gas 0.56 eV (77%) too low, the 5 splittings on the surface 0.29 eV (31%) too low and the 3 recombinations 0.28 eV (22%) too high. In rev-vdW-DF2, 29 differences between them of over 0.2 eV (0.87 on average) were 58% off, and 86% had the right sign. So rev-vdW-DF2 missed our pass mark (0.2 eV and 25%, with differences under 50% off and 85% right in sign). RPBE met it. Trends between faces are barely tested. No measured case had a halogen, a precursor or a large ligand, or was on Mo or a silicide.", "A random 162 steps were searched again on PET-MAD alone, about three times as hard and from another seed. In rev-vdW-DF2 its top was over 0.1 eV lower (about 14% of a typical barrier) in 24, and that much higher in 11. Only 10 of the lower ones were converged saddles that lead to the products, and those were at most 0.5 eV lower.", "As a test of the program alone, VASP made r²SCAN+rVV10 single points on the same structures for 1099 steps of smaller fragments without spin. Its barriers differed from our DFT code's by a mean 0.004 eV (0.6% of their mean size), and by at most 0.03."], "outcome": "The top is a saddle that was converged on DFT's forces, with a negative curvature along its mode. DFT relaxations from its two sides gave the structures before and after it. Those could stop at 0.05 eV/Å, so either may be a shelf and no true minimum.", "top_above_the_reactants_eV": {"rev-vdW-DF2": 0.01, "r²SCAN+rVV10": 0.02, "optB88-vdW": 0.0, "RPBE": 0.01, "range": "0.02 eV, of values near zero (0.02 eV without RPBE)"}, "rates": {"about": "By transition-state theory, at kT/h over the highest in free energy of the top and the two sides, with no tunnelling, diffusion or count of equivalent paths. Where two fragments meet, a constant is per site, and is to be multiplied by both coverages. The adsorbate's atoms vibrate harmonically on a rigid slab, with imaginary modes and those under 50 cm⁻¹ raised to that, which understates the entropy of what is loosely bound.", "°C": [200, 300, 400], "forward": {"rev-vdW-DF2_zero_point_change_to_the_top_eV": 0.0, "rev-vdW-DF2_prefactor_over_the_top_at_300_°C_per_s": "1.7e+12", "log10_rate_constant_per_s": {"rev-vdW-DF2": [12.2, 12.2, 12.2], "r²SCAN+rVV10": [12.0, 12.1, 12.1], "optB88-vdW": [12.2, 12.3, 12.3], "RPBE": [12.1, 12.2, 12.2], "range": [0.2, 0.2, 0.2], "range_without_RPBE": [0.2, 0.2, 0.2]}}}, "in_rev-vdW-DF2": {"apart": {"SiI3*": "I to 3 Mo (×2); I to 1 Mo", "I*": "I to 3 Mo"}, "along_the_path": {"before": {"eV_against_the_top_on_the_structures_mesh": -0.01, "parting_Si2–I3_Å": 2.88, "bonded": "I to 3 Mo (×2); I to 1 Mo"}, "top": {"eV_against_the_top_on_the_structures_mesh": 0.0, "parting_Si2–I3_Å": 3.01, "bonded": "I to 3 Mo; I to 4 Mo; I to 1 Mo"}, "after": {"eV_against_the_top_on_the_structures_mesh": -4.12, "parting_Si2–I3_Å": 4.82, "bonded": "I to 3 Mo (×3); Si to 4 Mo"}}, "at_the_top": {"bonds_to_the_slab_Å": {"I1–Mo(s)": [2.84, 2.94, 3.08], "I3–Mo(s)": [2.83, 2.91, 3.19, 3.28], "I4–Mo(s)": [2.84]}, "own_bonds_Å": {"I1–Si2": 2.81, "Si2–I3": 3.01, "Si2–I4": 2.62}, "bader_charge_e": -0.73, "bader_charges_e": {"I1": -0.38, "Si2": 0.43, "I3": -0.39, "I4": -0.39}, "work_function_eV": {"clean": 4.84, "with_it": 4.22}, "d_band_centre_of_the_bonded_atoms_when_clean_eV": -0.21, "largest_move_of_a_slab_atom_Å": 0.07, "wavenumbers_cm-1": "12i 29 35 62 69 74 91 96 102 110 162 240", "structure_Å": "I1 0.00 0.00 2.44; Si2 2.25 -0.20 4.12; I3 3.25 -2.43 2.37; I4 3.58 1.63 2.82; Mo(s) 1.29 -1.16 0.07; Mo(s) 0.34 1.45 0.02; Mo(s) -1.47 -1.17 0.00; Mo(s) 2.17 -3.74 0.01; Mo(s) 4.96 -3.76 0.03; Mo(s) 4.04 -1.15 -0.03; Mo(s) 3.12 1.45 0.03"}}, "notes": ["SiI2* has no energy, as it relaxed to 2 I* + Si*.", "Past the top further bonds part, to give 3 I* + Si*, so the path doesn't end at the equation's products, and any backward rate follows only from detailed balance."], "run_times": ["a search for a fragment's poses with the learned potential PET-MAD (68 atoms): 235 s on 16 vCPUs (AMD EPYC).", "a search for a step's saddles with the learned potential PET-MAD (68 atoms): 1,081 s on 16 vCPUs (Intel Xeon).", "rev-vdW-DF2 search for a saddle and its ends in our DFT code, with the learned potential PET-MAD choosing the steps, 2 runs (68 atoms): 713 to 794 s each on 16 vCPUs (AMD EPYC).", "rev-vdW-DF2 relaxation of a slab in our DFT code (64 atoms): 29 s on 16 vCPUs (AMD EPYC).", "rev-vdW-DF2 single point on a slab in our DFT code, with a search for lower electronic states, 3 runs (64 to 68 atoms): 20 to 315 s each on 16 vCPUs (AMD EPYC).", "r²SCAN+rVV10 single point on a slab in our DFT code, with a search for lower electronic states, 2 runs (64 to 68 atoms): 150 to 166 s each on 16 vCPUs (AMD EPYC).", "optB88-vdW single point on a slab in our DFT code, with a search for lower electronic states, 2 runs (64 to 68 atoms): 41 to 47 s each on 16 vCPUs (AMD EPYC).", "RPBE single point on a slab in our DFT code, with a search for lower electronic states, 2 runs (64 to 68 atoms): 45 to 49 s each on 16 vCPUs (AMD EPYC).", "searches for saddles and their ends with a learned potential, and not DFT (68 atoms): 14 s on one shared H100.", "rev-vdW-DF2 force constants of an adsorbate by finite differences in our DFT code (68 atoms): 983 s on 16 vCPUs (Intel Xeon)."]}